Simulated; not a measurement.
{"material": "amorphous Nb₀.₈Ho₀.₂O₂.₃ on GaN", "family": "amorphous insulators on GaN and silicon carbide", "design": {"channel": "GaN", "host": "Nb", "guest": "Ho", "share": 0.2, "nitrogen": 0}, "what": "one periodic stack of amorphous Nb₀.₈Ho₀.₂O₂.₃ and GaN(0001), with two interfaces", "formula": "Ga120Ho6Nb24H18N120O78", "method": "Quenched from the melt with the learned potential PET-MAD, and partly relaxed in r²SCAN (our DFT code) with the channel's inner planes held. The barriers use this stack's line-up, HSE06 edges for the channel, and dielectric-dependent PBE0 edges for the vibrating glass. The channel is two mirrored halves, whose backs are capped with hydrogen and face each other across a gap.", "check_against_measurements": {"summary": "Barriers for holes were compared with 18 photoemission values from three groups, mostly of simple oxides on GaN. A change of insulator within one group's values was 0.63 eV off, against 1.03 eV for predicting no change, but among the metal oxides alone it was hardly better than predicting no change. Barriers for electrons failed the same check (1.6 eV off, no better than no change), and oxynitrides, the interface's own dipole and the other properties are unchecked.", "properties": {"barrier for holes": {"bar": "missed, with an error in a change of 0.63 eV, where 0.5 was allowed and predicting no change gives 1.03", "least_change_taken_as_resolved": "0.65 eV"}}, "failed": {"barrier for electrons": "an error in a change of 1.63 eV, against a bar of 0.50 and 1.60 for predicting no change"}}, "known_limit": "Against 12 measured cases on GaN and SiC, ten of this method's conduction edges were within about 0.8 eV, as often high as low. MgO's was about 3 eV too low, and that of an oxide of Al and Ti 1.5 eV too high. So a change in the barrier for electrons between insulators was no better than predicting none. Where our DFT code holds a lanthanide's 4f shell in the core, it uses pslibrary's PAW files with an added f projector. That projector was set by agreement with VASP, so a repeat in VASP isn't wholly independent.", "caveats": ["The learned potential treated Ho as Y. DFT has Ho with its 4f shell in the core, so the edges leave out any 4f levels.", "By our own rule, a cell is partly crystallised if its cations' strongest Bragg peak is over half a perfect crystal's. Glassy ones have 0.15 to 0.4 of it, and some lie between.", "The hybrid's gaps of these glasses can miss those of real films by about 2 eV either way. Silica's is 9.9 eV against a measured 8.9 (Afanas'ev and Stesmans, 2000), and MgO's barriers on GaN are 2.3 eV for holes and 0.1 for electrons, against a measured 1.2 and 2.8 (Supardan and colleagues, 2019)."], "quench_ps": 13.8, "partly_crystallised": false, "strongest_bragg_peak_of_the_cations": 0.265, "barriers_ev": {"electrons": 1.101, "holes": 1.055}, "r2scan_gap_at_one_k_point_ev": 2.268, "largest_force_left_ev_angstrom": 0.117, "structure_from_learned_potential": {"lattice_angstrom": [[9.567, 5.524, 0.0], [-9.567, 5.524, 0.0], [0.0, 0.0, 47.134]], "sites_fractional": [["Ga", 0.0009, 0.5042, 0.5954], ["Ga", 0.1705, 0.8418, 0.5974], ["Ga", 0.0069, 0.0093, 0.5966], ["Ga", 0.1693, 0.3372, 0.594], ["Ga", 0.3394, 0.6733, 0.5975], ["Ga", 0.3319, 0.1697, 0.5945], ["Ga", 0.5045, 0.5074, 0.595], ["Ga", 0.6726, 0.8401, 0.5931], ["Ga", 0.4983, 0.0058, 0.5966], ["Ga", 0.6673, 0.336, 0.5953], ["Ga", 0.8378, 0.6728, 0.5938], ["Ga", 0.8322, 0.1706, 0.5941], ["N", 0.1706, 0.6722, 0.5842], ["N", 0.3331, 0.0035, 0.5812], ["N", 0.1682, 0.1714, 0.5804], ["N", 0.3365, 0.507, 0.5821], ["N", 0.5024, 0.8399, 0.5824], ["N", 0.5015, 0.3384, 0.5826], ["N", 0.6711, 0.6719, 0.5806], ["N", 0.8396, 0.0074, 0.5816], ["N", 0.6649, 0.1685, 0.5813], ["N", 0.8347, 0.5032, 0.5814], ["N", 0.0056, 0.8421, 0.5819], ["N", 0.0014, 0.3379, 0.5817], ["Ga", 0.1677, 0.668, 0.5413], ["Ga", 0.333, 0.0, 0.5404], ["Ga", 0.1665, 0.1665, 0.5398], ["Ga", 0.3339, 0.5014, 0.5405], ["Ga", 0.4997, 0.8344, 0.5407], ["Ga", 0.5001, 0.3338, 0.5406], ["Ga", 0.6674, 0.6671, 0.5397], ["Ga", 0.8351, 0.0012, 0.5402], ["Ga", 0.6657, 0.1662, 0.5402], ["Ga", 0.8334, 0.5001, 0.5402], ["Ga", 0.0017, 0.8354, 0.5406], ["Ga", 0.0003, 0.3339, 0.5402], ["N", 0.0, 0.5, 0.5266], ["N", 0.1667, 0.8333, 0.5266], ["N", 0.0, 0.0, 0.5266], ["N", 0.1667, 0.3333, 0.5266], ["N", 0.3333, 0.6667, 0.5266], ["N", 0.3333, 0.1667, 0.5266], ["N", 0.5, 0.5, 0.5266], ["N", 0.6667, 0.8333, 0.5266], ["N", 0.5, 0.0, 0.5266], ["N", 0.6667, 0.3333, 0.5266], ["N", 0.8333, 0.6667, 0.5266], ["N", 0.8333, 0.1667, 0.5266], ["Ga", 0.0, 0.5, 0.4851], ["Ga", 0.1667, 0.8333, 0.4851], ["Ga", 0.0, 0.0, 0.4851], ["Ga", 0.1667, 0.3333, 0.4851], ["Ga", 0.3333, 0.6667, 0.4851], ["Ga", 0.3333, 0.1667, 0.4851], ["Ga", 0.5, 0.5, 0.4851], ["Ga", 0.6667, 0.8333, 0.4851], ["Ga", 0.5, 0.0, 0.4851], ["Ga", 0.6667, 0.3333, 0.4851], ["Ga", 0.8333, 0.6667, 0.4851], ["Ga", 0.8333, 0.1667, 0.4851], ["N", 0.1667, 0.6667, 0.4715], ["N", 0.3333, 1.0, 0.4715], ["N", 0.1667, 0.1667, 0.4715], ["N", 0.3333, 0.5, 0.4715], ["N", 0.5, 0.8333, 0.4715], ["N", 0.5, 0.3333, 0.4715], ["N", 0.6667, 0.6667, 0.4715], ["N", 0.8333, 1.0, 0.4715], ["N", 0.6667, 0.1667, 0.4715], ["N", 0.8333, 0.5, 0.4715], ["N", 0.0, 0.8333, 0.4715], ["N", 1.0, 0.3333, 0.4715], ["Ga", 0.1667, 0.6667, 0.43], ["Ga", 0.3333, 1.0, 0.43], ["Ga", 0.1667, 0.1667, 0.43], ["Ga", 0.3333, 0.5, 0.43], ["Ga", 0.5, 0.8333, 0.43], ["Ga", 0.5, 0.3333, 0.43], ["Ga", 0.6667, 0.6667, 0.43], ["Ga", 0.8333, 1.0, 0.43], ["Ga", 0.6667, 0.1667, 0.43], ["Ga", 0.8333, 0.5, 0.43], ["Ga", 0.0, 0.8333, 0.43], ["Ga", 1.0, 0.3333, 0.43], ["N", 0.0, 0.5, 0.4164], ["N", 0.1667, 0.8333, 0.4164], ["N", 0.0, 0.0, 0.4164], ["N", 0.1667, 0.3333, 0.4164], ["N", 0.3333, 0.6667, 0.4164], ["N", 0.3333, 0.1667, 0.4164], ["N", 0.5, 0.5, 0.4164], ["N", 0.6667, 0.8333, 0.4164], ["N", 0.5, 0.0, 0.4164], ["N", 0.6667, 0.3333, 0.4164], ["N", 0.8333, 0.6667, 0.4164], ["N", 0.8333, 0.1667, 0.4164], ["Ga", 0.0, 0.5, 0.3749], ["Ga", 0.1667, 0.8333, 0.3749], ["Ga", 0.0, 0.0, 0.3749], ["Ga", 0.1667, 0.3333, 0.3749], ["Ga", 0.3333, 0.6667, 0.3749], ["Ga", 0.3333, 0.1667, 0.3749], ["Ga", 0.5, 0.5, 0.3749], ["Ga", 0.6667, 0.8333, 0.3749], ["Ga", 0.5, 0.0, 0.3749], ["Ga", 0.6667, 0.3333, 0.3749], ["Ga", 0.8333, 0.6667, 0.3749], ["Ga", 0.8333, 0.1667, 0.3749], ["N", 0.1667, 0.6667, 0.3613], ["N", 0.3333, 1.0, 0.3613], ["N", 0.1667, 0.1667, 0.3613], ["N", 0.3333, 0.5, 0.3613], ["N", 0.5, 0.8333, 0.3613], ["N", 0.5, 0.3333, 0.3613], ["N", 0.6667, 0.6667, 0.3613], ["N", 0.8333, 1.0, 0.3613], ["N", 0.6667, 0.1667, 0.3613], ["N", 0.8333, 0.5, 0.3613], ["N", 0.0, 0.8333, 0.3613], ["N", 1.0, 0.3333, 0.3613], ["H", 0.3333, 1.0, 0.3396], ["H", 0.1667, 0.1667, 0.3396], ["H", 0.3333, 0.5, 0.3396], ["H", 0.5, 0.8333, 0.3396], ["H", 0.6667, 0.6667, 0.3396], ["H", 0.6667, 0.1667, 0.3396], ["H", 0.8333, 0.5, 0.3396], ["H", 0.0, 0.8333, 0.3396], ["H", 1.0, 0.3333, 0.3396], ["Ga", 0.0005, 0.4994, 0.9998], ["Ga", 0.1642, 0.8283, 0.0003], ["Ga", 0.998, 0.9959, 0.0012], ["Ga", 0.1674, 0.3365, 0.9988], ["Ga", 0.3354, 0.6659, 0.0009], ["Ga", 0.3364, 0.1699, 0.0062], ["Ga", 0.4979, 0.4981, 0.9997], ["Ga", 0.6663, 0.8328, 0.0003], ["Ga", 0.5036, 0.0005, 0.9984], ["Ga", 0.6676, 0.3312, 0.0002], ["Ga", 0.8292, 0.664, 0.9971], ["Ga", 0.8327, 0.1644, 0.0012], ["N", 0.1676, 0.6646, 0.0141], ["N", 0.3337, 0.9992, 0.0122], ["N", 0.1667, 0.1672, 0.0126], ["N", 0.3308, 0.4985, 0.0143], ["N", 0.5001, 0.835, 0.0138], ["N", 0.5036, 0.3334, 0.0147], ["N", 0.6638, 0.6652, 0.0132], ["N", 0.8335, 0.9984, 0.0146], ["N", 0.666, 0.1643, 0.0141], ["N", 0.833, 0.4991, 0.0127], ["N", 0.9986, 0.8299, 0.0132], ["N", 0.9993, 0.3321, 0.0137], ["Ga", 0.1668, 0.6656, 0.0552], ["Ga", 0.3338, 0.9983, 0.0552], ["Ga", 0.1653, 0.1673, 0.0554], ["Ga", 0.333, 0.4999, 0.0551], ["Ga", 0.5004, 0.8336, 0.0549], ["Ga", 0.5023, 0.3352, 0.056], ["Ga", 0.6667, 0.6667, 0.0545], ["Ga", 0.8327, 0.9996, 0.0555], ["Ga", 0.6665, 0.1662, 0.0551], ["Ga", 0.8336, 0.5005, 0.0544], ["Ga", 0.999, 0.8318, 0.0547], ["Ga", 0.0001, 0.3336, 0.0549], ["N", 0.0, 0.5, 0.0687], ["N", 0.1667, 0.8333, 0.0687], ["N", 0.0, 0.0, 0.0687], ["N", 0.1667, 0.3333, 0.0687], ["N", 0.3333, 0.6667, 0.0687], ["N", 0.3333, 0.1667, 0.0687], ["N", 0.5, 0.5, 0.0687], ["N", 0.6667, 0.8333, 0.0687], ["N", 0.5, 0.0, 0.0687], ["N", 0.6667, 0.3333, 0.0687], ["N", 0.8333, 0.6667, 0.0687], ["N", 0.8333, 0.1667, 0.0687], ["Ga", 0.0, 0.5, 0.1102], ["Ga", 0.1667, 0.8333, 0.1102], ["Ga", 0.0, 0.0, 0.1102], ["Ga", 0.1667, 0.3333, 0.1102], ["Ga", 0.3333, 0.6667, 0.1102], ["Ga", 0.3333, 0.1667, 0.1102], ["Ga", 0.5, 0.5, 0.1102], ["Ga", 0.6667, 0.8333, 0.1102], ["Ga", 0.5, 0.0, 0.1102], ["Ga", 0.6667, 0.3333, 0.1102], ["Ga", 0.8333, 0.6667, 0.1102], ["Ga", 0.8333, 0.1667, 0.1102], ["N", 0.1667, 0.6667, 0.1238], ["N", 0.3333, 1.0, 0.1238], ["N", 0.1667, 0.1667, 0.1238], ["N", 0.3333, 0.5, 0.1238], ["N", 0.5, 0.8333, 0.1238], ["N", 0.5, 0.3333, 0.1238], ["N", 0.6667, 0.6667, 0.1238], ["N", 0.8333, 1.0, 0.1238], ["N", 0.6667, 0.1667, 0.1238], ["N", 0.8333, 0.5, 0.1238], ["N", 0.0, 0.8333, 0.1238], ["N", 1.0, 0.3333, 0.1238], ["Ga", 0.1667, 0.6667, 0.1653], ["Ga", 0.3333, 1.0, 0.1653], ["Ga", 0.1667, 0.1667, 0.1653], ["Ga", 0.3333, 0.5, 0.1653], ["Ga", 0.5, 0.8333, 0.1653], ["Ga", 0.5, 0.3333, 0.1653], ["Ga", 0.6667, 0.6667, 0.1653], ["Ga", 0.8333, 1.0, 0.1653], ["Ga", 0.6667, 0.1667, 0.1653], ["Ga", 0.8333, 0.5, 0.1653], ["Ga", 0.0, 0.8333, 0.1653], ["Ga", 1.0, 0.3333, 0.1653], ["N", 0.0, 0.5, 0.1789], ["N", 0.1667, 0.8333, 0.1789], ["N", 0.0, 0.0, 0.1789], ["N", 0.1667, 0.3333, 0.1789], ["N", 0.3333, 0.6667, 0.1789], ["N", 0.3333, 0.1667, 0.1789], ["N", 0.5, 0.5, 0.1789], ["N", 0.6667, 0.8333, 0.1789], ["N", 0.5, 0.0, 0.1789], ["N", 0.6667, 0.3333, 0.1789], ["N", 0.8333, 0.6667, 0.1789], ["N", 0.8333, 0.1667, 0.1789], ["Ga", 0.0, 0.5, 0.2204], ["Ga", 0.1667, 0.8333, 0.2204], ["Ga", 0.0, 0.0, 0.2204], ["Ga", 0.1667, 0.3333, 0.2204], ["Ga", 0.3333, 0.6667, 0.2204], ["Ga", 0.3333, 0.1667, 0.2204], ["Ga", 0.5, 0.5, 0.2204], ["Ga", 0.6667, 0.8333, 0.2204], ["Ga", 0.5, 0.0, 0.2204], ["Ga", 0.6667, 0.3333, 0.2204], ["Ga", 0.8333, 0.6667, 0.2204], ["Ga", 0.8333, 0.1667, 0.2204], ["N", 0.1667, 0.6667, 0.234], ["N", 0.3333, 1.0, 0.234], ["N", 0.1667, 0.1667, 0.234], ["N", 0.3333, 0.5, 0.234], ["N", 0.5, 0.8333, 0.234], ["N", 0.5, 0.3333, 0.234], ["N", 0.6667, 0.6667, 0.234], ["N", 0.8333, 1.0, 0.234], ["N", 0.6667, 0.1667, 0.234], ["N", 0.8333, 0.5, 0.234], ["N", 0.0, 0.8333, 0.234], ["N", 1.0, 0.3333, 0.234], ["H", 0.3333, 1.0, 0.2556], ["H", 0.1667, 0.1667, 0.2556], ["H", 0.3333, 0.5, 0.2556], ["H", 0.5, 0.8333, 0.2556], ["H", 0.6667, 0.6667, 0.2556], ["H", 0.6667, 0.1667, 0.2556], ["H", 0.8333, 0.5, 0.2556], ["H", 0.0, 0.8333, 0.2556], ["H", 1.0, 0.3333, 0.2556], ["O", 0.7545, 0.6328, 0.7166], ["O", 0.6409, 0.2856, 0.9622], ["Nb", 0.8031, 0.837, 0.8082], ["Nb", 0.3517, 0.0393, 0.6617], ["O", 0.7977, 0.5895, 0.8723], ["Nb", 0.8789, 0.6052, 0.8388], ["O", 0.5611, 0.4601, 0.9084], ["O", 0.0245, 0.5622, 0.8429], ["O", 0.5013, 0.471, 0.7526], ["O", 0.3392, 0.7221, 0.8096], ["O", 0.5889, 0.7597, 0.7414], ["Nb", 0.8362, 0.3386, 0.6542], ["O", 0.0161, 0.5008, 0.9604], ["O", 0.1791, 0.3234, 0.6324], ["O", 0.8182, 0.174, 0.6338], ["O", 0.8244, 0.3072, 0.9197], ["O", 0.9817, 0.4796, 0.6351], ["O", 0.878, 0.9255, 0.7314], ["O", 0.8326, 0.1605, 0.9616], ["Nb", 0.1324, 0.6697, 0.9337], ["O", 0.932, 0.0081, 0.797], ["O", 0.145, 0.3387, 0.96], ["O", 0.8766, 0.8455, 0.6798], ["O", 0.5325, 0.5556, 0.6331], ["O", 0.263, 0.2364, 0.8113], ["Ho", 0.8439, 0.0274, 0.6633], ["O", 0.6516, 0.868, 0.6848], ["Nb", 0.7051, 0.7775, 0.7135], ["Nb", 0.0773, 0.3795, 0.7137], ["Nb", 0.0037, 0.3356, 0.9341], ["O", 0.3626, 0.6775, 0.9617], ["O", 0.4443, 0.4151, 0.8562], ["O", 0.5298, 0.1886, 0.9065], ["Nb", 0.1114, 0.5046, 0.8142], ["O", 0.6848, 0.3265, 0.634], ["O", 0.4456, 0.0479, 0.6913], ["O", 0.5162, 0.2921, 0.7919], ["Nb", 0.8441, 0.999, 0.9395], ["Nb", 0.7135, 0.9271, 0.8762], ["O", 0.0099, 0.5047, 0.7229], ["O", 0.2295, 0.4821, 0.8429], ["O", 0.1612, 0.7966, 0.9623], ["Nb", 0.1873, 0.2074, 0.6598], ["O", 0.5155, 0.6969, 0.9143], ["Nb", 0.0635, 0.9916, 0.7189], ["Ho", 0.3946, 0.4113, 0.7105], ["O", 0.4652, 0.0174, 0.6345], ["O", 0.8739, 0.6912, 0.6319], ["Nb", 0.4517, 0.2997, 0.8873], ["O", 0.0826, 0.6331, 0.787], ["Nb", 0.3496, 0.4295, 0.8248], ["O", 0.5156, 0.0007, 0.9588], ["O", 0.9224, 0.278, 0.6837], ["O", 0.3469, 0.2338, 0.682], ["Nb", 0.8521, 0.5299, 0.7147], ["Nb", 0.536, 0.6993, 0.6538], ["Nb", 0.1846, 0.8089, 0.7691], ["O", 0.6539, 0.9937, 0.9156], ["Nb", 0.9959, 0.7982, 0.6603], ["O", 0.4079, 0.1661, 0.8513], ["Ho", 0.4004, 0.6346, 0.7665], ["O", 0.8043, 0.6535, 0.9599], ["O", 0.6875, 0.8488, 0.6324], ["O", 0.3178, 0.7926, 0.9162], ["O", 0.9809, 0.3311, 0.8061], ["O", 0.3282, 0.7972, 0.7551], ["O", 0.2085, 0.3661, 0.6855], ["O", 0.2954, 0.2649, 0.9049], ["O", 0.2615, 0.4916, 0.7318], ["O", 0.7408, 0.8203, 0.8476], ["O", 0.0408, 0.1116, 0.6893], ["Ho", 0.3583, 0.4693, 0.9293], ["O", 0.9697, 0.1653, 0.9178], ["O", 0.4478, 0.4433, 0.9643], ["O", 0.2326, 0.4487, 0.7896], ["O", 0.9993, 0.6732, 0.9137], ["O", 0.673, 0.8647, 0.9612], ["O", 0.9359, 0.7834, 0.8239], ["O", 0.4996, 0.5597, 0.8044], ["O", 0.1446, 0.4928, 0.9157], ["O", 0.3071, 0.1608, 0.6333], ["O", 0.0189, 0.0308, 0.6363], ["O", 0.7609, 0.4617, 0.7527], ["O", 0.8113, 0.874, 0.908], ["Nb", 0.6438, 0.4904, 0.7769], ["Nb", 0.4995, 0.879, 0.821], ["O", 0.3805, 0.6912, 0.6371], ["O", 0.7595, 0.3924, 0.689], ["O", 0.5307, 0.6101, 0.6896], ["O", 0.7508, 0.6942, 0.7802], ["Nb", 0.6442, 0.1749, 0.9333], ["Ho", 0.0809, 0.2172, 0.7804], ["Ho", 0.7751, 0.6477, 0.9166], ["O", 0.9989, 0.2529, 0.7413], ["O", 0.1676, 0.1347, 0.7428], ["O", 0.1578, 0.9619, 0.6838], ["O", 0.9788, 0.6654, 0.6861], ["Nb", 0.4811, 0.8186, 0.9341], ["O", 0.6341, 0.8652, 0.8003], ["O", 0.5296, 0.8779, 0.8599], ["O", 0.0862, 0.8431, 0.7399], ["Nb", 0.3892, 0.141, 0.8127], ["O", 0.8208, 0.0917, 0.8639], ["O", 0.246, 0.9682, 0.7935], ["O", 0.7389, 0.4919, 0.8143], ["O", 0.1735, 0.8603, 0.6372], ["O", 0.4981, 0.0422, 0.8122], ["O", 0.9735, 0.9918, 0.9623]]}, "structure_after_r2scan": {"lattice_angstrom": [[9.567, 5.524, 0.0], [-9.567, 5.524, 0.0], [0.0, 0.0, 47.134]], "sites_fractional": [["Ga", 0.9994, 0.4995, 0.5957], ["Ga", 0.1683, 0.8381, 0.5975], ["Ga", 0.0052, 0.0074, 0.5961], ["Ga", 0.1691, 0.3349, 0.5938], ["Ga", 0.3387, 0.6704, 0.5975], ["Ga", 0.3304, 0.166, 0.5943], ["Ga", 0.5039, 0.5045, 0.5945], ["Ga", 0.6711, 0.8371, 0.5937], ["Ga", 0.4954, 0.0033, 0.5969], ["Ga", 0.6676, 0.3334, 0.5954], ["Ga", 0.8367, 0.6696, 0.5937], ["Ga", 0.8304, 0.1662, 0.5943], ["N", 0.1691, 0.6686, 0.5843], ["N", 0.3305, 0.9999, 0.5811], ["N", 0.1674, 0.1692, 0.5802], ["N", 0.3362, 0.5048, 0.5819], ["N", 0.5016, 0.838, 0.5826], ["N", 0.5011, 0.335, 0.5826], ["N", 0.6708, 0.67, 0.5806], ["N", 0.8374, 0.0038, 0.5815], ["N", 0.6636, 0.1654, 0.5815], ["N", 0.8346, 0.5004, 0.5814], ["N", 0.0042, 0.8399, 0.582], ["N", 1.0, 0.3338, 0.5818], ["Ga", 0.1674, 0.6675, 0.5414], ["Ga", 0.3327, 0.9995, 0.5404], ["Ga", 0.1664, 0.1664, 0.5397], ["Ga", 0.3338, 0.5012, 0.5404], ["Ga", 0.4997, 0.8344, 0.5409], ["Ga", 0.5002, 0.3334, 0.5406], ["Ga", 0.6675, 0.6672, 0.5397], ["Ga", 0.8346, 0.0007, 0.5402], ["Ga", 0.6655, 0.1658, 0.5404], ["Ga", 0.8334, 0.4997, 0.5402], ["Ga", 0.0016, 0.8352, 0.5407], ["Ga", 0.9999, 0.3334, 0.5403], ["N", 0.0, 0.5, 0.5266], ["N", 0.1667, 0.8333, 0.5266], ["N", 0.0, 0.0, 0.5266], ["N", 0.1667, 0.3333, 0.5266], ["N", 0.3333, 0.6667, 0.5266], ["N", 0.3333, 0.1667, 0.5266], ["N", 0.5, 0.5, 0.5266], ["N", 0.6667, 0.8333, 0.5266], ["N", 0.5, 0.0, 0.5266], ["N", 0.6667, 0.3333, 0.5266], ["N", 0.8333, 0.6667, 0.5266], ["N", 0.8333, 0.1667, 0.5266], ["Ga", 0.0, 0.5, 0.4851], ["Ga", 0.1667, 0.8333, 0.4851], ["Ga", 0.0, 0.0, 0.4851], ["Ga", 0.1667, 0.3333, 0.4851], ["Ga", 0.3333, 0.6667, 0.4851], ["Ga", 0.3333, 0.1667, 0.4851], ["Ga", 0.5, 0.5, 0.4851], ["Ga", 0.6667, 0.8333, 0.4851], ["Ga", 0.5, 0.0, 0.4851], ["Ga", 0.6667, 0.3333, 0.4851], ["Ga", 0.8333, 0.6667, 0.4851], ["Ga", 0.8333, 0.1667, 0.4851], ["N", 0.1667, 0.6667, 0.4715], ["N", 0.3333, 1.0, 0.4715], ["N", 0.1667, 0.1667, 0.4715], ["N", 0.3333, 0.5, 0.4715], ["N", 0.5, 0.8333, 0.4715], ["N", 0.5, 0.3333, 0.4715], ["N", 0.6667, 0.6667, 0.4715], ["N", 0.8333, 1.0, 0.4715], ["N", 0.6667, 0.1667, 0.4715], ["N", 0.8333, 0.5, 0.4715], ["N", 0.0, 0.8333, 0.4715], ["N", 1.0, 0.3333, 0.4715], ["Ga", 0.1667, 0.6667, 0.43], ["Ga", 0.3333, 1.0, 0.43], ["Ga", 0.1667, 0.1667, 0.43], ["Ga", 0.3333, 0.5, 0.43], ["Ga", 0.5, 0.8333, 0.43], ["Ga", 0.5, 0.3333, 0.43], ["Ga", 0.6667, 0.6667, 0.43], ["Ga", 0.8333, 1.0, 0.43], ["Ga", 0.6667, 0.1667, 0.43], ["Ga", 0.8333, 0.5, 0.43], ["Ga", 0.0, 0.8333, 0.43], ["Ga", 1.0, 0.3333, 0.43], ["N", 0.0, 0.5, 0.4164], ["N", 0.1667, 0.8333, 0.4164], ["N", 0.0, 0.0, 0.4164], ["N", 0.1667, 0.3333, 0.4164], ["N", 0.3333, 0.6667, 0.4164], ["N", 0.3333, 0.1667, 0.4164], ["N", 0.5, 0.5, 0.4164], ["N", 0.6667, 0.8333, 0.4164], ["N", 0.5, 0.0, 0.4164], ["N", 0.6667, 0.3333, 0.4164], ["N", 0.8333, 0.6667, 0.4164], ["N", 0.8333, 0.1667, 0.4164], ["Ga", 0.0, 0.5, 0.3749], ["Ga", 0.1667, 0.8333, 0.3749], ["Ga", 0.0, 0.0, 0.3749], ["Ga", 0.1667, 0.3333, 0.3749], ["Ga", 0.3333, 0.6667, 0.3749], ["Ga", 0.3333, 0.1667, 0.3749], ["Ga", 0.5, 0.5, 0.3749], ["Ga", 0.6667, 0.8333, 0.3749], ["Ga", 0.5, 0.0, 0.3749], ["Ga", 0.6667, 0.3333, 0.3749], ["Ga", 0.8333, 0.6667, 0.3749], ["Ga", 0.8333, 0.1667, 0.3749], ["N", 0.1667, 0.6667, 0.3613], ["N", 0.3333, 1.0, 0.3613], ["N", 0.1667, 0.1667, 0.3613], ["N", 0.3333, 0.5, 0.3613], ["N", 0.5, 0.8333, 0.3613], ["N", 0.5, 0.3333, 0.3613], ["N", 0.6667, 0.6667, 0.3613], ["N", 0.8333, 1.0, 0.3613], ["N", 0.6667, 0.1667, 0.3613], ["N", 0.8333, 0.5, 0.3613], ["N", 0.0, 0.8333, 0.3613], ["N", 1.0, 0.3333, 0.3613], ["H", 0.3333, 1.0, 0.3396], ["H", 0.1667, 0.1667, 0.3396], ["H", 0.3333, 0.5, 0.3396], ["H", 0.5, 0.8333, 0.3396], ["H", 0.6667, 0.6667, 0.3396], ["H", 0.6667, 0.1667, 0.3396], ["H", 0.8333, 0.5, 0.3396], ["H", 0.0, 0.8333, 0.3396], ["H", 1.0, 0.3333, 0.3396], ["Ga", 0.9998, 0.4978, 0.9994], ["Ga", 0.1628, 0.8263, 0.0001], ["Ga", 0.9964, 0.9943, 0.001], ["Ga", 0.1665, 0.3346, 0.9985], ["Ga", 0.3344, 0.664, 0.0008], ["Ga", 0.3355, 0.1687, 0.0056], ["Ga", 0.4973, 0.497, 0.9996], ["Ga", 0.6652, 0.8317, 0.0002], ["Ga", 0.5026, 0.9992, 0.9985], ["Ga", 0.6671, 0.3297, 0.9999], ["Ga", 0.8278, 0.6617, 0.9966], ["Ga", 0.8318, 0.163, 0.0006], ["N", 0.1667, 0.6628, 0.0139], ["N", 0.3327, 0.9978, 0.0121], ["N", 0.1656, 0.1655, 0.0126], ["N", 0.3299, 0.4967, 0.0142], ["N", 0.4989, 0.8334, 0.0137], ["N", 0.5031, 0.3321, 0.0145], ["N", 0.6638, 0.6645, 0.013], ["N", 0.8325, 0.9977, 0.0144], ["N", 0.6656, 0.1628, 0.014], ["N", 0.8328, 0.4978, 0.0126], ["N", 0.9973, 0.8282, 0.013], ["N", 0.9987, 0.3307, 0.0133], ["Ga", 0.1666, 0.6653, 0.055], ["Ga", 0.3336, 0.9982, 0.0551], ["Ga", 0.1651, 0.1671, 0.0553], ["Ga", 0.3328, 0.4997, 0.055], ["Ga", 0.5001, 0.8334, 0.0549], ["Ga", 0.5022, 0.3351, 0.0558], ["Ga", 0.6668, 0.6666, 0.0544], ["Ga", 0.8325, 0.9997, 0.0553], ["Ga", 0.6666, 0.1661, 0.055], ["Ga", 0.8337, 0.5004, 0.0542], ["Ga", 0.9986, 0.8315, 0.0545], ["Ga", 0.9998, 0.3334, 0.0546], ["N", 0.0, 0.5, 0.0687], ["N", 0.1667, 0.8333, 0.0687], ["N", 0.0, 0.0, 0.0687], ["N", 0.1667, 0.3333, 0.0687], ["N", 0.3333, 0.6667, 0.0687], ["N", 0.3333, 0.1667, 0.0687], ["N", 0.5, 0.5, 0.0687], ["N", 0.6667, 0.8333, 0.0687], ["N", 0.5, 0.0, 0.0687], ["N", 0.6667, 0.3333, 0.0687], ["N", 0.8333, 0.6667, 0.0687], ["N", 0.8333, 0.1667, 0.0687], ["Ga", 0.0, 0.5, 0.1102], ["Ga", 0.1667, 0.8333, 0.1102], ["Ga", 0.0, 0.0, 0.1102], ["Ga", 0.1667, 0.3333, 0.1102], ["Ga", 0.3333, 0.6667, 0.1102], ["Ga", 0.3333, 0.1667, 0.1102], ["Ga", 0.5, 0.5, 0.1102], ["Ga", 0.6667, 0.8333, 0.1102], ["Ga", 0.5, 0.0, 0.1102], ["Ga", 0.6667, 0.3333, 0.1102], ["Ga", 0.8333, 0.6667, 0.1102], ["Ga", 0.8333, 0.1667, 0.1102], ["N", 0.1667, 0.6667, 0.1238], ["N", 0.3333, 1.0, 0.1238], ["N", 0.1667, 0.1667, 0.1238], ["N", 0.3333, 0.5, 0.1238], ["N", 0.5, 0.8333, 0.1238], ["N", 0.5, 0.3333, 0.1238], ["N", 0.6667, 0.6667, 0.1238], ["N", 0.8333, 1.0, 0.1238], ["N", 0.6667, 0.1667, 0.1238], ["N", 0.8333, 0.5, 0.1238], ["N", 0.0, 0.8333, 0.1238], ["N", 1.0, 0.3333, 0.1238], ["Ga", 0.1667, 0.6667, 0.1653], ["Ga", 0.3333, 1.0, 0.1653], ["Ga", 0.1667, 0.1667, 0.1653], ["Ga", 0.3333, 0.5, 0.1653], ["Ga", 0.5, 0.8333, 0.1653], ["Ga", 0.5, 0.3333, 0.1653], ["Ga", 0.6667, 0.6667, 0.1653], ["Ga", 0.8333, 1.0, 0.1653], ["Ga", 0.6667, 0.1667, 0.1653], ["Ga", 0.8333, 0.5, 0.1653], ["Ga", 0.0, 0.8333, 0.1653], ["Ga", 1.0, 0.3333, 0.1653], ["N", 0.0, 0.5, 0.1789], ["N", 0.1667, 0.8333, 0.1789], ["N", 0.0, 0.0, 0.1789], ["N", 0.1667, 0.3333, 0.1789], ["N", 0.3333, 0.6667, 0.1789], ["N", 0.3333, 0.1667, 0.1789], ["N", 0.5, 0.5, 0.1789], ["N", 0.6667, 0.8333, 0.1789], ["N", 0.5, 0.0, 0.1789], ["N", 0.6667, 0.3333, 0.1789], ["N", 0.8333, 0.6667, 0.1789], ["N", 0.8333, 0.1667, 0.1789], ["Ga", 0.0, 0.5, 0.2204], ["Ga", 0.1667, 0.8333, 0.2204], ["Ga", 0.0, 0.0, 0.2204], ["Ga", 0.1667, 0.3333, 0.2204], ["Ga", 0.3333, 0.6667, 0.2204], ["Ga", 0.3333, 0.1667, 0.2204], ["Ga", 0.5, 0.5, 0.2204], ["Ga", 0.6667, 0.8333, 0.2204], ["Ga", 0.5, 0.0, 0.2204], ["Ga", 0.6667, 0.3333, 0.2204], ["Ga", 0.8333, 0.6667, 0.2204], ["Ga", 0.8333, 0.1667, 0.2204], ["N", 0.1667, 0.6667, 0.234], ["N", 0.3333, 1.0, 0.234], ["N", 0.1667, 0.1667, 0.234], ["N", 0.3333, 0.5, 0.234], ["N", 0.5, 0.8333, 0.234], ["N", 0.5, 0.3333, 0.234], ["N", 0.6667, 0.6667, 0.234], ["N", 0.8333, 1.0, 0.234], ["N", 0.6667, 0.1667, 0.234], ["N", 0.8333, 0.5, 0.234], ["N", 0.0, 0.8333, 0.234], ["N", 1.0, 0.3333, 0.234], ["H", 0.3333, 1.0, 0.2556], ["H", 0.1667, 0.1667, 0.2556], ["H", 0.3333, 0.5, 0.2556], ["H", 0.5, 0.8333, 0.2556], ["H", 0.6667, 0.6667, 0.2556], ["H", 0.6667, 0.1667, 0.2556], ["H", 0.8333, 0.5, 0.2556], ["H", 0.0, 0.8333, 0.2556], ["H", 1.0, 0.3333, 0.2556], ["O", 0.7459, 0.6044, 0.7154], ["O", 0.6461, 0.2863, 0.9619], ["Nb", 0.7865, 0.7969, 0.8098], ["Nb", 0.343, 0.027, 0.663], ["O", 0.778, 0.5321, 0.8752], ["Nb", 0.8548, 0.5562, 0.8407], ["O", 0.5519, 0.459, 0.9082], ["O", 0.9997, 0.5127, 0.8413], ["O", 0.4876, 0.4374, 0.7518], ["O", 0.3232, 0.6841, 0.8095], ["O", 0.5771, 0.7234, 0.7415], ["Nb", 0.8352, 0.3238, 0.6543], ["O", 0.016, 0.4958, 0.96], ["O", 0.1839, 0.3236, 0.6321], ["O", 0.8145, 0.1602, 0.6341], ["O", 0.8272, 0.3048, 0.919], ["O", 0.9812, 0.4652, 0.6352], ["O", 0.8701, 0.8978, 0.7313], ["O", 0.8293, 0.1572, 0.961], ["Nb", 0.1313, 0.6661, 0.9336], ["O", 0.9171, 0.9652, 0.7976], ["O", 0.145, 0.3339, 0.9597], ["O", 0.8767, 0.8256, 0.6792], ["O", 0.5338, 0.5478, 0.6326], ["O", 0.2422, 0.1992, 0.8116], ["Ho", 0.8425, 0.0139, 0.6647], ["O", 0.6518, 0.8482, 0.6856], ["Nb", 0.6979, 0.7501, 0.7139], ["Nb", 0.0716, 0.3545, 0.7141], ["Nb", 0.0056, 0.3312, 0.9336], ["O", 0.3592, 0.6731, 0.9615], ["O", 0.4311, 0.3921, 0.8558], ["O", 0.5328, 0.1869, 0.9071], ["Nb", 0.0897, 0.4615, 0.8122], ["O", 0.6904, 0.3227, 0.6339], ["O", 0.4416, 0.0266, 0.6908], ["O", 0.4935, 0.2543, 0.7919], ["Nb", 0.8394, 0.9921, 0.9387], ["Nb", 0.6914, 0.8861, 0.8769], ["O", 0.9995, 0.4754, 0.7238], ["O", 0.2068, 0.4406, 0.8416], ["O", 0.1562, 0.7913, 0.9622], ["Nb", 0.1816, 0.1973, 0.6581], ["O", 0.5125, 0.6992, 0.9133], ["Nb", 0.0568, 0.9657, 0.7189], ["Ho", 0.3917, 0.3923, 0.7093], ["O", 0.4587, 0.0152, 0.6343], ["O", 0.8726, 0.6776, 0.6315], ["Nb", 0.4479, 0.2925, 0.8881], ["O", 0.0688, 0.5946, 0.7858], ["Nb", 0.3294, 0.392, 0.8239], ["O", 0.5145, 0.9987, 0.9589], ["O", 0.9226, 0.2564, 0.6833], ["O", 0.336, 0.2063, 0.682], ["Nb", 0.8384, 0.4956, 0.716], ["Nb", 0.5346, 0.6884, 0.6537], ["Nb", 0.1712, 0.7757, 0.7695], ["O", 0.6527, 0.9882, 0.9161], ["Nb", 0.9909, 0.7677, 0.6616], ["O", 0.3945, 0.1431, 0.8519], ["Ho", 0.3858, 0.6029, 0.7662], ["O", 0.8033, 0.6462, 0.9593], ["O", 0.6874, 0.8409, 0.6329], ["O", 0.3159, 0.7921, 0.9168], ["O", 0.9614, 0.2873, 0.8037], ["O", 0.3182, 0.769, 0.7559], ["O", 0.2053, 0.3474, 0.6852], ["O", 0.2938, 0.2582, 0.9065], ["O", 0.2577, 0.4684, 0.7311], ["O", 0.7193, 0.7758, 0.85], ["O", 0.0414, 0.09, 0.6897], ["Ho", 0.3624, 0.4698, 0.9288], ["O", 0.9662, 0.158, 0.9173], ["O", 0.4502, 0.4458, 0.9639], ["O", 0.2163, 0.4107, 0.7884], ["O", 0.9994, 0.6696, 0.913], ["O", 0.668, 0.8601, 0.9613], ["O", 0.9116, 0.7367, 0.827], ["O", 0.4808, 0.5197, 0.8029], ["O", 0.1455, 0.4897, 0.9154], ["O", 0.3006, 0.152, 0.6328], ["O", 0.0145, 0.0366, 0.6356], ["O", 0.7413, 0.4281, 0.7531], ["O", 0.8051, 0.8571, 0.9091], ["Nb", 0.6213, 0.452, 0.7777], ["Nb", 0.481, 0.8408, 0.8217], ["O", 0.381, 0.6832, 0.6368], ["O", 0.7481, 0.3569, 0.6905], ["O", 0.5242, 0.5892, 0.6886], ["O", 0.7359, 0.6573, 0.7816], ["Nb", 0.6494, 0.1738, 0.9335], ["Ho", 0.0654, 0.1757, 0.7805], ["Ho", 0.7753, 0.6349, 0.9161], ["O", 0.9958, 0.226, 0.7412], ["O", 0.1579, 0.1026, 0.744], ["O", 0.151, 0.9271, 0.6856], ["O", 0.9636, 0.6253, 0.6856], ["Nb", 0.4794, 0.8184, 0.9348], ["O", 0.619, 0.8265, 0.8023], ["O", 0.5066, 0.8359, 0.8605], ["O", 0.0761, 0.8128, 0.7405], ["Nb", 0.3728, 0.1044, 0.814], ["O", 0.7971, 0.0484, 0.8633], ["O", 0.2284, 0.9305, 0.795], ["O", 0.716, 0.4507, 0.8154], ["O", 0.1667, 0.8476, 0.6372], ["O", 0.4801, 0.0057, 0.8137], ["O", 0.9669, 0.9869, 0.9623]]}, "definitions": "The barrier for holes is the channel's valence edge less the insulator's, and that for electrons is the insulator's conduction edge less the channel's. By our own rule, the glass's valence edge passes over one filled level for every 20 anions, which in oxides usually puts it 0.2 to 0.7 eV under the highest, and with nitrogen can put it further. Its conduction edge passes over up to as many empty levels that are spread over fewer than ten atoms.", "run_times": ["r²SCAN and HSE06 on the channel's crystal in our DFT code (4 atoms): 11 s on 16 vCPUs (Intel Xeon).", "melt, quench and vibrations of the glass with PET-MAD, 6 runs (99 atoms): 928 to 1,948 s each on 4 vCPUs (AMD EPYC, Intel Xeon).", "r²SCAN relaxation of the glass in our DFT code, 6 runs (99 atoms): 305 to 1,123 s each on 16 vCPUs (Intel Xeon).", "levels of the glass in our DFT code, once with HSE06 and twice with dielectric-dependent PBE0, 6 runs (99 atoms): 369 to 822 s each on 16 vCPUs (Intel Xeon).", "melt and quench of the insulator on the channel with PET-MAD, 10 runs (276 atoms): 977 to 2,527 s each on 16 vCPUs (AMD EPYC).", "r²SCAN relaxation of the stack in our DFT code, 10 runs (366 atoms): 427 to 1,225 s each on 16 vCPUs (AMD EPYC, Intel Xeon)."]}